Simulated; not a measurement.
{"formula": "La3Os", "space_group": "Pnma", "property": "surface energy and work function", "of": {"face": "(0 1 0)", "termination": "La, with LaOs at 1.81 Å beneath it as cut"}, "method": {"name": "r²SCAN on a slab", "program": "dft", "known_error": "In our r²SCAN tests, work functions were 0.2 eV too low on average and up to 0.7 (37 faces of 16 crystals), and five elements' mean surface energies within 21% of measurement; compounds' are untested."}, "notes": ["The surface stress is rough: in our test on one face of a metal, it went from 0.8 to 1.9 N/m with the mesh and the thickness.", "The cut breaks 27.8 La–La (3.63 to 3.89 Å) and 8.0 La–Os (3.54 Å) bonds per nm², for the two new faces together.", "The slab is bare and stoichiometric. A learned potential (PET-OMat) chose its cut and starting positions, from which r²SCAN relaxed it. A reconstruction may have been missed, and no other thickness was tried.", "The values leave out spin–orbit coupling."], "structure": {"cell": {"a": 7.384, "b": 9.979, "c": 6.811}, "sites": [["La", "4c", 0.0674, 0.25, 0.1385], ["La", "8d", 0.1628, 0.0683, 0.6728], ["Os", "4c", 0.389, 0.25, 0.9511]], "relaxed_in": "r²SCAN", "starting_structure": "a calculated one from the Materials Project", "slab": {"atoms": 32, "thickness_A": 20.0, "surface_cell": {"a": 6.81, "b": 7.38, "gamma": 90.0}}}, "values": {"surface_energy_J_per_m2": 0.67, "work_function_eV": 2.6, "tensile_surface_stress_averaged_over_directions_N_per_m": 0.6, "outer_atoms_move_out_from_slab_middle_A": {"La": -0.15}}, "ground_state": {"method": "r²SCAN", "program": "dft", "energy_above_hull_meV_per_atom": 22, "magnetic_order": "none"}, "run_times": {"this_property": ["The learned potential PET-OMat, first guess at the structure, which DFT may not use (16 atoms): 6 s on 4 vCPUs (AMD EPYC).", "The learned potential PET-OMat, screening and relaxations of candidate slabs, 3 runs (at most 112 atoms): from 50 s (1 face) to 4.1 min (14 faces) on 16 vCPUs (AMD EPYC), summing to 6.2 min.", "r²SCAN relaxation in a fixed cell, 3 runs (32 atoms, cell with vacuum): from 91 s (30 k-points, 8 steps) to 2.8 min (20 k-points, 8 steps) on 16 vCPUs, summing to 6.5 min.", "r²SCAN single point, 6 runs: from 56 s (16 atoms, 432 k-points) to 2.2 min (32 atoms, 48 k-points, cell with vacuum) on 16 vCPUs, summing to 8.7 min.", "Together these used 5.7 vCPU-hours.", "These runs were for 3 cuts of its faces together."]}}